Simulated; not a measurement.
{"formula": "FrCl5", "space_group": "C2/m", "property": "electric field gradients and quadrupole couplings", "method": {"name": "r²SCAN+rVV10", "program": "dft", "known_error": "In our tests on 74 crystals, 83 quadrupole couplings of various elements lay typically 10% from the measured ones, and within 25% four times in five, though small ones can be far off."}, "notes": ["The gradients are for atoms at rest. Vzz is the tensor's principal value of largest size. A coupling is the size of eQVzz/h, for the isotope's tabulated quadrupole moment Q (Stone, IAEA, INDC(NDS)-0833, 2021). A site's number counts its element's sites in the structure's order.", "We haven't compared a gradient at Fr with measurement, so the known error doesn't cover it.", "The values leave out spin–orbit coupling.", "The remaining notes are on the crystal's structure and ground state.", "Nearly all the compounds of Fr from which the hull is built are copies of like elements' compounds, so a missing competing phase is likelier than usual.", "DFT overbinds the Cl₃⁻ ion. In our test of the free ion, Cl⁻ and Cl₂ bind by 1.07 eV in CCSD(T), but by 1.50 in r²SCAN and 1.29 in HSE06. So a crystal that holds it can seem more stable than it is, by about that difference for each ion. In our tests on three salts of Br₃⁻ and I₃⁻, which are measured from the solid halogens, r²SCAN and HSE06 differed by under 0.1 eV, against 0.6 to 0.7 for those of F₃⁻.", "The gap of a halide in r²SCAN+rVV10 is typically 25 to 35% too narrow, by our tests."], "caution": "The crystal's structure or ground state is in some doubt; see the notes after the results.", "structure": {"cell": {"a": 9.264, "b": 6.651, "c": 7.422, "beta": 126.18}, "sites": [["Fr", "2a", 0, 0, 0], ["Cl", "2c", 0, 0, 0.5], ["Cl", "4i", 0.285, 0, 0.8228], ["Cl", "4i", 0.4443, 0, 0.5856]], "relaxed_in": "r²SCAN+rVV10", "starting_structure": "a guess, made by putting other elements into another crystal's structure, with its cell estimated from like compounds, by learned potentials and a fit to DFT's volumes"}, "values": {"sites": {"Fr": {"Vzz_1e21_V_per_m2": 4.95, "asymmetry": 0.2}, "Cl1": {"Vzz_1e21_V_per_m2": 57.8, "asymmetry": 0.07, "Vzz_axis": "towards a neighbouring Cl", "isotope": "35Cl", "quadrupole_coupling_size_MHz": 114, "highest_NQR_line_MHz": 57.2}, "Cl2": {"Vzz_1e21_V_per_m2": 24.4, "asymmetry": 0.21, "Vzz_axis": "towards a neighbouring Cl", "isotope": "35Cl", "quadrupole_coupling_size_MHz": 48.3, "highest_NQR_line_MHz": 24.3}, "Cl3": {"Vzz_1e21_V_per_m2": 52.0, "asymmetry": 0.05, "Vzz_axis": "towards a neighbouring Cl", "isotope": "35Cl", "quadrupole_coupling_size_MHz": 103, "highest_NQR_line_MHz": 51.4}}}, "ground_state": {"method": "r²SCAN+rVV10", "program": "dft", "energy_above_hull_meV_per_atom": 0, "magnetic_order": "none"}, "notes_on_the_results": {"notes": ["By Löwdin's projections, Cl1's p orbital along the axis of Vzz holds 1.07 electrons, and the two across it 1.98 each on average; Cl2's p orbital along the axis of Vzz holds 1.47 electrons, and the two across it 1.93 each on average; Cl3's p orbital along the axis of Vzz holds 1.11 electrons, and the two across it 1.98 each on average. These counts move charge from anions to cations, so they compare only between sites with like neighbours, and to about 0.03 electron. In our tests such counts followed large changes of a gradient, but not always those of about 10%.", "The remaining notes are on the crystal's structure and ground state.", "The crystal's relaxation began in space group Cm with 6 atoms in the primitive cell, and ended within 0.03 Å of the higher symmetry of space group C2/m.", "The crystal's strongest bonds, judged by their lengths, formed layers before its relaxation, and now form a three-dimensional network."]}, "run_times": {"this_property": ["r²SCAN+rVV10 single point with electric field gradients (6 atoms, 245 k-points): 38 s on 4 vCPUs (Intel Xeon).", "r²SCAN+rVV10 single point (6 atoms, 245 k-points): 54 s on 4 vCPUs (Intel Xeon).", "Together these used 6.1 vCPU-minutes."]}}